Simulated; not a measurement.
{"formula": "AgAuO2", "space_group": "P2_1/c", "property": "Seebeck coefficient against doping and temperature", "of": {"carriers": "electrons"}, "method": {"name": "Boltzmann equation at a constant relaxation time, on HSE06's bands with spin–orbit coupling, as our own script fitted them to its levels and r²SCAN's", "program": "Our DFT code and BoltzTraP2 26.3.1", "known_error": "In our tests on 16 doped crystals with gaps under 1 eV in r²SCAN, it missed 66 measured coefficients by 20 μV/K in the median, and nine in ten by under 70."}, "notes": ["BoltzTraP2 interpolated the bands from 559 k-points that symmetry leaves distinct, and misses further points near the edges by about 1 meV.", "Each mass is that of one parabolic band with as many electrons and the same conductivity or Seebeck coefficient.", "The values without an axis are for grains of all orientations side by side. In so low a symmetry the axes are the conductivity's principal ones, which are found anew at each doping and temperature.", "While one sign of carrier conducts, the coefficient depends on how the relaxation time changes with energy, and not on its length. The second set of values has scattering in proportion to the density of states, which in doped crystals missed measurements by more, nearly always falling short, and sometimes had the wrong sign.", "The highest power factor is sought among the dopings of 10¹⁷ to 10²¹ per cm³ that give the coefficient the carriers' own sign, and leave the Fermi level within 0.5 eV of the gap.", "Doping only moves the Fermi level in the static crystal's bands, which is crude at 10²¹ per cm³. Phonon drag and polarons are left out, and whether the crystal can be so doped or so heated isn't calculated.", "The remaining notes are on the crystal's structure and ground state.", "r²SCAN puts Cu's and Ag's filled d levels too high, so such a compound's gap is typically 0.8 to 1.5 eV too narrow, and can close."], "caution": "Some of these results are doubtful; see the notes after them.", "values": {"net_doping_per_cm3": [1e+18, 1e+19, 1e+20, 1e+21], "seebeck_coefficient_microvolt_per_K": {"300 K": [-555, -358, -171, -44], "600 K": [-640, -442, -248, -82], "900 K": [-688, -490, -293, -114]}, "seebeck_coefficient_with_scattering_by_density_of_states_microvolt_per_K": {"300 K": [-510, -314, -136, -25], "600 K": [-597, -399, -208, -49], "900 K": [-643, -445, -250, -72]}, "seebeck_coefficient_by_axis_microvolt_per_K": {"best conducting": {"300 K": [-551, -354, -167, -41], "600 K": [-634, -436, -242, -75], "900 K": [-680, -482, -286, -106]}, "second": {"300 K": [-557, -360, -173, -46], "600 K": [-643, -445, -251, -87], "900 K": [-692, -494, -297, -118]}, "third": {"300 K": [-577, -380, -190, -54], "600 K": [-665, -467, -272, -102], "900 K": [-716, -518, -321, -140]}}, "conductivity_over_relaxation_time_1e18_per_ohm_m_s": {"300 K": [0.04, 0.4, 3.9, 37], "600 K": [0.039, 0.39, 3.8, 35], "900 K": [0.037, 0.37, 3.6, 33]}, "conductivity_over_relaxation_time_by_axis_1e18_per_ohm_m_s": {"best conducting": {"300 K": [0.075, 0.75, 7.3, 63], "600 K": [0.07, 0.7, 6.9, 59], "900 K": [0.065, 0.65, 6.4, 55]}, "second": {"300 K": [0.035, 0.35, 3.5, 33], "600 K": [0.034, 0.34, 3.4, 32], "900 K": [0.033, 0.33, 3.3, 31]}, "third": {"300 K": [0.0097, 0.098, 1.1, 13], "600 K": [0.011, 0.11, 1.2, 14], "900 K": [0.012, 0.12, 1.3, 14]}}, "undoped_seebeck_coefficient_microvolt_per_K": {"900 K": -427}, "undoped_seebeck_coefficient_with_scattering_by_density_of_states_microvolt_per_K": {"900 K": -628}, "undoped_seebeck_coefficient_by_axis_microvolt_per_K": {"best conducting": {"900 K": -823}, "second": {"900 K": -285}, "third": {"900 K": 285}}, "undoped_conductivity_over_relaxation_time_1e18_per_ohm_m_s": {"900 K": 0.00011}, "undoped_conductivity_over_relaxation_time_by_axis_1e18_per_ohm_m_s": {"best conducting": {"900 K": 0.00016}, "second": {"900 K": 0.00011}, "third": {"900 K": 6.6e-05}}, "undoped_carriers_of_each_sign_per_cm3": {"900 K": 2100000000000000.0}, "fermi_level_above_the_conduction_band_bottom_eV": {"300 K": [-0.1, -0.04, 0.03, 0.22], "600 K": [-0.26, -0.14, -0.01, 0.21], "900 K": [-0.44, -0.26, -0.07, 0.19]}, "conductivity_mass_in_electron_masses": {"300 K": [0.71, 0.71, 0.71, 0.77], "600 K": [0.73, 0.73, 0.74, 0.8], "900 K": [0.77, 0.77, 0.77, 0.85]}, "seebeck_mass_in_electron_masses": {"300 K": [1.6, 1.6, 1.6, 1.5], "600 K": [1.6, 1.6, 1.5, 1.4], "900 K": [1.5, 1.5, 1.5, 1.4]}, "highest_power_factor_over_relaxation_time_1e10_W_per_m_K2_s": {"300 K": 12, "600 K": 30, "900 K": 47}, "doping_at_that_power_factor_per_cm3": {"300 K": 2e+20, "600 K": 4e+20, "900 K": 5e+20}, "seebeck_coefficient_at_that_power_factor_microvolt_per_K": {"300 K": -141, "600 K": -149, "900 K": -158}, "gap_of_these_bands_eV": 1.85}, "structure": {"cell": {"a": 5.663, "b": 3.852, "c": 5.478, "beta": 104.6}, "sites": [["Ag", "2a", 0, 0, 0], ["Au", "2d", 0.5, 0, 0.5], ["O", "4e", 0.3021, 0.2062, 0.7202]], "relaxed_in": "r²SCAN", "starting_structure": "a calculated one from the Materials Project"}, "ground_state": {"method": "r²SCAN", "program": "our DFT code", "energy_above_hull_meV_per_atom": 0, "magnetic_order": "none"}, "notes_on_the_results": {"notes": ["The bands are r²SCAN's, corrected by a fit to HSE06's own levels at 45 k-points. Near the edges the fit misses a point that is left out of it by about 4 meV, on average.", "The bands have a gap of 1.85 eV, against a gap of 0.83 eV in r²SCAN with spin–orbit coupling.", "Within 0.3 eV of their bottom, the conduction bands have minima at a point near k = (0.32, 0, −0.36) (2 valleys). Here k is in the reciprocal axes of the conventional cell. Valleys with a barrier of under 15 meV between them count as one.", "The undoped values hang on the gap, and the coefficient above all on the assumption that electrons and holes have the same relaxation time. At 900 K they hold only for a perfect crystal, since a real one's defects can outnumber so few carriers. At 900 K the coefficient can be tens of μV/K off, since the sums count no state over 18 kT from the Fermi level. At 300 and 600 K the gap is too wide for the sums to give them.", "The remaining notes are on the crystal's structure and ground state.", "Only estimates put some other structures of this formula higher, so one may still be lower. They rest partly on a stored DFT result in VASP's r²SCAN, shifted by a fit to the scale of our DFT code's r²SCAN, and partly on a structure that a learned potential relaxed, and DFT didn't."]}, "run_times": {"this_property": ["Our DFT code, r²SCAN+SOC single point with band energies, 8 runs (8 atoms, 150 k-points): from 9 s (bands at 22 k-points) to 20 s (bands at 113 k-points) on 16 vCPUs (AMD EPYC), summing to 2.0 min.", "Gaussian-process model of a hybrid's correction to the bands, 3 runs: 1 to 2 s each on 4 vCPUs, summing to 4 s.", "Our DFT code, HSE06+SOC single point with band energies, 2 runs (8 atoms, 45 k-points, light settings): 29 s (bands at 12 k-points) and 56 s (bands at 18 k-points) on 16 vCPUs (AMD EPYC).", "BoltzTraP2, band interpolation and Boltzmann transport (8 atoms, 5 bands, 559 irreducible k-points): 8 s on 4 vCPUs (AMD EPYC).", "BoltzTraP2, band interpolation and search for valleys (8 atoms, 5 bands, 559 irreducible k-points): 5 s on 4 vCPUs (Intel Xeon).", "Together these used 57 vCPU-minutes."]}}